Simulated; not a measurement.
{"formula": "Y2BiSb", "space_group": "R-3m", "property": "band gap", "method": {"name": "HSE06, without phonons or spin–orbit coupling, but for the values that name the coupling", "program": "dft", "known_error": "In our tests HSE06 closed several narrow gaps, of up to 0.3 eV, and an optical one of 0.75 eV. A zero can also be false where the real crystal has a lower symmetry."}, "structure": {"cell": {"a": 4.409, "c": 21.614}, "sites": [["Y", "6c", 0, 0, 0.2483], ["Bi", "3a", 0, 0, 0], ["Sb", "3b", 0, 0, 0.5]], "relaxed_in": "r²SCAN+rVV10", "starting_structure": "a calculated one from the Alexandria database"}, "values": {"band_gap_eV": 0.0, "band_gap_with_spin_orbit_eV": 0.0}, "ground_state": {"method": "r²SCAN+rVV10", "program": "dft", "energy_above_hull_meV_per_atom": 1, "band_gap_eV": 0.0, "band_gap_with_spin_orbit_eV": 0.0, "magnetic_order": "none"}, "notes_on_the_results": {"notes": ["When HSE06 is made self-consistent with spin–orbit coupling, there is still no gap."]}, "run_times": {"this_property": ["HSE06 single point (4 atoms, 108 k-points): 10 s on 16 vCPUs (AMD EPYC).", "r²SCAN+SOC single point with band energies (4 atoms, 256 k-points, with a search for the band edges over many further k-points): 9 s on 16 vCPUs (AMD EPYC).", "HSE06+SOC single point (4 atoms, 108 k-points): 49 s on 16 vCPUs (AMD EPYC).", "r²SCAN single point, 2 runs (4 atoms): 7 s (108 k-points) and 20 s (1,728 k-points) on 4 vCPUs (AMD EPYC).", "r²SCAN single point with band energies (4 atoms, 392 k-points, bands at 180 k-points): 13 s on 4 vCPUs (AMD EPYC).", "Together these used 21 vCPU-minutes."]}}